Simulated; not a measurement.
{"formula": "Ba3CaRe2N6", "space_group": "P-3m1", "property": "refractive index and optical absorption", "method": {"name": "r²SCAN by independent particles, moved to HSE06's gap, without excitons, local fields, phonons or spin–orbit coupling", "program": "dft", "known_error": "In our tests on 54 crystals with direct gaps over 1.2 eV, it missed the refractive index measured below the gap by 3% on average, while Abbe numbers were about a quarter too high, and absorption near the edge was often only half the measured."}, "notes": ["If p, d or f levels of Re form a band edge, spin–orbit coupling mixes them, which can brighten a weak or forbidden transition, though not one that parity forbids, and can shrink the spread between polarisations.", "The onsets share the error of HSE06's gap. In our tests on 150 semiconductors to which it gave 1 to 4 eV, HSE06 missed the measured gap by 0.3 eV on average, and was up to about 1 eV too narrow in ionic ones.", "The remaining notes are on the crystal's structure and ground state.", "The gap in r²SCAN is typically 20 to 30% too narrow, by our tests."], "structure": {"cell": {"a": 6.293, "c": 7.239}, "sites": [["Ba", "1a", 0, 0, 0], ["Ba", "2d", "1/3", "2/3", 0.292], ["Ca", "1b", 0, 0, 0.5], ["Re", "2d", "1/3", "2/3", 0.7604], ["N", "6i", 0.1725, 0.8275, 0.7163]], "relaxed_in": "r²SCAN", "starting_structure": "a calculated one from the Alexandria database"}, "values": {"refractive_index_at_long_wavelengths": 2.3, "electronic_permittivity": 5.31, "refractive_index_at_589_nm": 2.43, "refractive_index_at_589_nm_by_polarisation": {"across c": 2.46, "along c": 2.38}, "birefringence_at_long_wavelengths": 0.101, "birefringence_at_589_nm": 0.08, "abbe_number": null, "onset_of_direct_absorption_at_1_per_μm_eV": 3.04, "onset_above_band_gap_eV": 0.58, "onset_of_direct_absorption_at_10_per_μm_eV": 3.49, "direct_absorption_at_589_nm_per_μm": 0, "efficiency_of_an_ideal_solar_cell_0.5_μm_thick_by_direct_absorption_percent": 7.4}, "ground_state": {"method": "r²SCAN", "program": "dft", "energy_above_hull_meV_per_atom": 0, "magnetic_order": "none"}, "notes_on_the_results": {"notes": ["Every transition is moved up by 0.65 eV, which makes the least direct gap 2.46 eV, as in HSE06. That is also its band gap.", "The transition across r²SCAN's least direct gap, at A, is weak: its Kane energy 2|p|²/m is 0.17 eV, as a mean over polarisations (0.25 across c and 0.00 along c). That is summed over the 2 transitions within about 0.03 eV of the lowest. The first transition at that point whose mean Kane energy is 1 eV or more lies 1.67 eV higher.", "Direct absorption that is under 1 per μm, but can still matter in a thick piece, begins at the least direct gap of 2.46 eV.", "Some polarisation reaches 1 per μm at 2.99 eV, and at 3.12 eV all of them do, a spread of 0.13 eV. By axis, it is first reached at 3.12 eV across c and 2.99 eV along c.", "Up to 9 eV, the mean ε₂, smoothed by 0.1 eV, has peaks of 6.8 at 5.1 eV, 8.0 at 5.7 eV and 6.1 at 6.7 eV.", "The mean index rises by 0.1213 from 656 to 486 nm, for an Abbe number of 11.8, which doesn't count, since the crystal absorbs at or near those wavelengths.", "Sunlight (AM1.5G) offers 6.7 mA/cm² above the band gap of 2.46 eV, of which a film 500 nm thick on a mirror, with no reflection at its front, absorbs 3.7. With only the radiative loss of a perfect absorber with that gap, a film's efficiency would be 7.4%."]}, "run_times": {"this_property": ["HSE06 single point with band energies (12 atoms, 4×4×4 k-mesh, bands at 2 k-points): 37 s on 16 vCPUs (Intel Xeon).", "r²SCAN single point with independent-particle optics (12 atoms, 100 k-points, 128 bands, k·p interpolation between the k-points): 75 s on 4 vCPUs (Intel Xeon).", "r²SCAN single point with independent-particle optics (12 atoms, 100 k-points, 1 k-point for the optics, 50 empty bands): 20 s on 4 vCPUs (Intel Xeon).", "Together these used 16 vCPU-minutes."]}}